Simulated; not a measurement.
{"formula": "Hf2ZrNiPd3As4", "space_group": "Pm", "property": "Bader charges", "method": {"name": "r²SCAN, with Bader's analysis of the density", "program": "our DFT code", "known_error": "In our tests on over 100 crystals, our DFT code's and VASP's mean charges of an element differed by 0.01 e in the median, and by about 0.3 e at most, in perchlorates, where our DFT code's match a calculation with all the electrons."}, "notes": ["Sites are numbered by element in the order of the structure's list, and are given only where an element's atoms differ by 0.05 e or more.", "A Bader charge is not an oxidation state: in a salt it's usually smaller, and in an alloy it also counts how the atoms share the space.", "Our own script averages the atoms' charges, and gives any maximum of the density on a bond between two like atoms of a non-metal or metalloid to those atoms.", "Electrons between the atoms, as in an electride, count as an atom's unless the density has a maximum there.", "The values leave out spin–orbit coupling."], "structure": {"cell": {"a": 6.611, "b": 3.879, "c": 7.513, "beta": 90.32}, "sites": [["Hf", "1a", 0, 0, 0], ["Hf", "1b", 0.0744, 0.5, 0.6192], ["Zr", "1a", 0.5112, 0, 0.138], ["Ni", "1a", 0.9177, 0, 0.369], ["Pd", "1a", 0.4053, 0, 0.7518], ["Pd", "1b", 0.1679, 0.5, 0.2511], ["Pd", "1b", 0.7038, 0.5, 0.8794], ["As", "1a", 0.3053, 0, 0.4374], ["As", "1a", 0.7961, 0, 0.6702], ["As", "1b", 0.2896, 0.5, 0.9374], ["As", "1b", 0.7816, 0.5, 0.2222]], "relaxed_in": "r²SCAN", "starting_structure": "a calculated one from the Open Quantum Materials Database"}, "values": {"mean_charges_e": {"Hf": 1.74, "Zr": 1.66, "Ni": -0.14, "Pd": -0.53, "As": -0.86}, "charges_of_unlike_sites_e": {"Pd1": -0.38, "Pd2": -0.62, "Pd3": -0.58, "As1": -0.68, "As2": -0.86, "As3": -1.03, "As4": -0.85}, "mean_basin_volumes_Å3": {"Hf": 13.7, "Zr": 14.0, "Ni": 13.0, "Pd": 18.1, "As": 21.0}}, "ground_state": {"method": "r²SCAN", "program": "our DFT code", "energy_above_hull_meV_per_atom": 15, "magnetic_order": "none"}, "run_times": {"this_property": ["Our DFT code, r²SCAN single point with Bader charges (11 atoms, 450 k-points): 41 s on 16 vCPUs (AMD EPYC)."]}}